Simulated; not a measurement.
{"formula": "NaDy(SO4)2·H2O", "space_group": "P3_121", "property": "band gap", "method": {"name": "HSE06, without phonons or spin–orbit coupling", "program": "our DFT code"}, "notes": ["Real 4f levels can lie within the gap, and absorb light below it.", "The remaining notes are on the crystal's structure and ground state.", "Dy is calculated as trivalent, with its 4f electrons held in the core, so their moment and levels are left out. Its PAW file is pslibrary's, regenerated with an added f projector that was set by agreement with VASP."], "values": {"band_gap_eV": 7.87, "gap_type": "direct", "valence_top_at": "Γ", "conduction_bottom_at": "Γ", "least_direct_gap_eV": 7.87}, "structure": {"cell": {"a": 6.827, "c": 12.661}, "sites": [["Na", "3a", 0.4739, 0, "1/3"], ["Dy", "3b", 0.4374, 0, "5/6"], ["H", "6c", 0.0406, 0.9503, 0.5442], ["S", "6c", 0.0142, 0.4572, 0.4069], ["O", "3b", 0.089, 0, "5/6"], ["O", "6c", 0.1254, 0.3839, -0.0043], ["O", "6c", 0.1331, 0.6496, 0.3332], ["O", "6c", 0.1284, 0.6214, 0.8508], ["O", "6c", 0.1736, 0.4148, 0.4677]], "relaxed_in": "r²SCAN", "starting_structure": "a calculated one from the Materials Project"}, "ground_state": {"method": "r²SCAN", "program": "our DFT code", "energy_above_hull_meV_per_atom": 0, "band_gap_eV": 6.69, "magnetic_order_without_4f_moments": "none"}, "notes_on_the_results": {"notes": ["The valence bands are as high at L, to within 0.01 eV."], "on_the_method": {"known_error": "In our tests on 19 crystals other than halides to which it gave over 6 eV, HSE06 missed the measured gap, mostly an edge of absorption, by 0.65 eV on average, and was usually too narrow."}}, "run_times": {"this_property": ["Our DFT code, HSE06 single point with band energies (45 atoms, 18 k-points, bands at 3 k-points): 4.0 min on 16 vCPUs (AMD EPYC)."]}}